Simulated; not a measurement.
{"formula": "Na2HgMnBr6", "space_group": "R3", "property": "effective masses", "method": {"name": "r²SCAN+U+rVV10 without spin–orbit coupling or phonons, as the bare bands' conductivity masses, averaged over each edge's carriers at 300 K", "program": "The DFT code and BoltzTraP2 26.3.1", "known_error": "We have no test on magnets, whose masses depend strongly on the functional and the U."}, "notes": ["A carrier's mass is the harmonic mean over directions.", "The distance to the next band is the least at one k-point, among the states within 0.1 eV of the edge.", "The masses are averaged over magnetic domains.", "Spin–orbit coupling on its heavy atoms can change the masses markedly.", "The moments are held in their order, which a real crystal may have lost at 300 K. Another order, even of nearly the same energy, can halve or double a heavy mass.", "These masses can depend strongly on the U, and with the same U two codes differed by a quarter in one of our tests. Real carriers in such a crystal may hop as small polarons, which are left out.", "The remaining notes are on the crystal's structure and ground state.", "In our tests on five chlorides and bromides, the gap in r²SCAN with a U was up to 1.5 eV too narrow.", "r²SCAN+U+rVV10 can choose the wrong magnetic order, or give one to a crystal that really has none."], "structure": {"cell": {"a": 7.139, "c": 18.875}, "sites": [["Na", "3a", 0, 0, 0], ["Na", "3a", 0, 0, 0.4939], ["Hg", "3a", 0, 0, 0.1995], ["Mn", "3a", 0, 0, 0.6954], ["Br", "9b", -0.0018, 0.3686, 0.4343], ["Br", "9b", 0.0431, 0.6866, 0.2702]], "relaxed_in": "r²SCAN+U+rVV10 (U = 1.7 eV on Mn)", "starting_structure": "a calculated one from the Alexandria database"}, "values": {"electron_mass_mₑ": 0.51, "electron_masses_by_direction_mₑ": {"in the ab plane": 0.56, "along c": 0.44}, "electron_density_of_states_mass_mₑ": 0.48, "effective_density_of_conduction_states_at_300_K_per_cm3": 8.4e+18, "distance_to_the_next_conduction_band_of_its_spin_eV": 0.57, "hole_mass_mₑ": 1.2, "hole_masses_by_direction_mₑ": {"in the ab plane": 1.3, "along c": 0.98}, "hole_density_of_states_mass_mₑ": 2.1, "effective_density_of_valence_states_at_300_K_per_cm3": 7.8e+19, "distance_to_the_next_valence_band_of_its_spin_eV": 0.18}, "ground_state": {"method": "r²SCAN+U+rVV10", "program": "dft", "energy_above_hull_meV_per_atom": 47, "magnetic_order": "antiferromagnetic"}, "notes_on_the_results": {"notes": ["The magnetic cell is twice as large as the crystal's primitive cell. That folds the bands, so the next band can be the same one, brought from another wavevector."]}, "run_times": {"this_property": ["r²SCAN+U+rVV10 single point with band energies, 6 runs (20 atoms, 100 k-points, spin-polarised): from 59 s (bands at 43 k-points) to 3.8 min (bands at 260 k-points) on 16 vCPUs (Intel Xeon), summing to 16 min.", "BoltzTraP2, band interpolation and Boltzmann transport (20 atoms, 8 bands, 614 irreducible k-points): 21 s on 4 vCPUs (Intel Xeon).", "Together these used 4.3 vCPU-hours."]}}